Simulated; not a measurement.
{"formula": "Mn2Sn3O8", "space_group": "C2/m", "property": "electronic permittivity and Born charges", "method": {"name": "HSE06 perturbation theory, with the ions held, on the structure from r²SCAN+U (U = 1.7 eV on Mn), in its magnetic order", "program": "dft", "known_error": "In our tests of HSE06 on 15 magnetic insulators, beside four in which it gave no value or didn't finish, the electronic permittivity was typically 6% from the measured one, and no crystal's mean error was much over 10%, except in two compounds of Eu, whose values were 20 and 51% too high."}, "notes": ["The indices and the reflectance, at normal incidence, hold well below the gap and above the vibrations, and the polarisability is by Clausius and Mossotti's relation. A single permittivity is a mean over directions, and the single index and the reflectance follow from the mean electronic permittivity. The principal indices are listed lowest first, and the birefringence is their spread.", "Tensors have x along a and y in the plane of a and b, and a Born tensor is that of the atom at its site's listed position, with a row for each direction of the field. An element's sites are numbered in the structure's order.", "The structure's stability wasn't tested in HSE06.", "The values leave out spin–orbit coupling.", "The remaining notes are on the crystal's structure and ground state.", "In our tests on oxides of divalent Mn or Ni, the gap in r²SCAN with a U was mostly too narrow, by up to 1.8 eV.", "r²SCAN+U can choose the wrong magnetic order, or give one to a crystal that really has none."], "caution": "Some of these results are doubtful; see the notes after them.", "values": {"electronic_permittivity": 3.63, "refractive_index": 1.9, "principal_refractive_indices": [1.825, 1.941, 1.945], "birefringence": 0.12, "reflectance_below_the_gap": 0.097, "electronic_polarisability_Å3_per_formula_unit": 18.8, "electronic_permittivity_tensor": [[3.36, 0, -0.11], [0, 3.78, 0], [-0.11, 0, 3.74]], "born_charges_e": [{"site": "Mn", "mean": 2.4, "tensor": [[2.72, 0, 0.03], [0, 2.39, 0], [0.12, 0, 2.1]]}, {"site": "Sn1", "mean": 3.77, "tensor": [[3.35, 0, -0.97], [0, 3.72, 0], [-0.67, 0, 4.25]]}, {"site": "Sn2", "mean": 3.83, "tensor": [[2.69, 0, 0.17], [0, 4.52, 0], [-0.11, 0, 4.28]]}, {"site": "O1", "mean": -2.0, "tensor": [[-1.44, 0, 0.08], [0, -2.19, 0], [0.24, 0, -2.39]]}, {"site": "O2", "mean": -1.98, "tensor": [[-1.88, 0, 0.59], [0, -2.28, 0], [0.57, 0, -1.79]]}, {"site": "O3", "mean": -2.07, "tensor": [[-1.89, -0.17, -0.19], [-0.22, -2.15, 0.06], [-0.24, 0.01, -2.16]]}]}, "structure": {"cell": {"a": 10.344, "b": 6.214, "c": 5.384, "beta": 102.25}, "sites": [["Mn", "4i", 0.2951, 0, 0.9089], ["Sn", "2a", 0, 0, 0], ["Sn", "4h", 0, 0.257, 0.5], ["O", "4i", 0.1016, 0, 0.3716], ["O", "4i", 0.3953, 0, 0.6162], ["O", "8j", 0.1187, 0.2252, 0.8676]], "relaxed_in": "r²SCAN+U (U = 1.7 eV on Mn)", "starting_structure": "a calculated one from the Alexandria database"}, "ground_state": {"method": "r²SCAN+U", "program": "dft", "energy_above_hull_meV_per_atom": 57, "magnetic_order": "antiferromagnetic"}, "notes_on_the_results": {"notes": ["Where the gap without exact exchange is narrow or closed, as it is here, HSE06's electronic permittivity can be far off."]}, "run_times": {"this_property": ["HSE06 single point (26 atoms, 24 k-points, spin-polarised): 35 s on 16 vCPUs (AMD EPYC).", "HSE06 DFPT permittivity and Born charges with their ground state (26 atoms, 24 k-points, spin-polarised): 39 min on 32 vCPUs (AMD EPYC).", "Together these used 21 vCPU-hours."]}}